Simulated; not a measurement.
{"material": "amorphous Si₆₄Al₁₈Mg₁₁La₇ oxynitride with 25% N", "family": "silicate glasses and oxynitrides", "design": {"base": "Si", "second": "Mg", "second_percent": 11, "third": "La", "third_percent": 7, "fourth": "Al", "fourth_percent": 18, "nitrogen": 25}, "nominal_atomic_percent": {"Al": 7.01, "La": 2.72, "Mg": 4.28, "N": 15.27, "O": 45.8, "Si": 24.91}, "method": "One cell of this glass, which learned potentials quenched from the melt and DFT then relaxed. One cell's values scatter about the glass's. Springs kept the hot anions from pairing. So fast a quench leaves more disorder than a real glass has, and the composition may really crystallise or unmix. VASP then calculated the cells in r²SCAN+rVV10 at one k-point, without spin. A cell counts as relaxed if no force is over 0.15 eV/Å. A learned potential proposes how the ions follow a strain or a field, and directions in which it slides are pinned. That can leave one cell's modulus a fifth too high. The moduli are Voigt's averages, an upper bound. Neighbours are counted within 1.32 times the cation's usual distance to its three nearest anions, and their means are over the cations. The mean bond length averages each kind of bond's median. The formation energy is from the elements' crystals and molecules, whose runs had their own cutoff and k-meshes, with no correction. The electrons' responses are plain r²SCAN's. The spectrum is of independent electrons on a finer mesh, with the empty bands raised by HSE06's shift. Tauc's line is fitted where α is 30,000 to 200,000 per cm, and no gap is given where it ends well below the cells' lowest transitions. The index is at 633 nm, from ε∞ in a finite field, with that spectrum's dispersion.", "check_against_measurements": {"summary": "Against measurements on dense films and bulk glasses of oxides and oxynitrides, this method's mean error, and its root-mean-square error in a change, were: density 1% low and 5% (45 cases); Young's modulus 18% low and 21% (29 cases); index 1% high and 3% (34 cases); dielectric constant κ 3% low and 37% (76 cases); Tauc gap 13% low and 23% (31 cases, and 1 with no value). Over amorphous materials of all sorts, they were 1% high and 2% for 50 bond lengths, and 1% high and 13% for 53 coordination numbers. No formation energy or thermal conductivity was compared.", "properties": {"density": {"bar": "met", "least_change_taken_as_resolved": "12%"}, "Young's modulus": {"bar": "missed, with an error in a change of 21% (23% among films), against a bar of 11% and 64% for predicting no change", "least_change_taken_as_resolved": "26%"}, "refractive index": {"bar": "missed, with an error in a change of 4.1% among films, against a bar of 3.5% and 19% for predicting no change", "least_change_taken_as_resolved": "7%"}, "dielectric constant κ": {"bar": "missed, with an error in a change of 37% (45% among films), against a bar of 15% and 90% for predicting no change", "least_change_taken_as_resolved": "45%"}, "Tauc gap": {"bar": "missed, with an error in a change of 23%, against a bar of 9% and 39% for predicting no change", "least_change_taken_as_resolved": "26%"}, "mean bond length": {"bar": "missed, with an error in a change of 2.7% among films, against a bar of 2% and 22% for predicting no change", "least_change_taken_as_resolved": "4%"}, "mean coordination number": {"bar": "missed, with an error in a change of 13% (15% among films), against a bar of 10% and 69% for predicting no change", "least_change_taken_as_resolved": "17%"}}}, "atoms_in_the_cell": {"Al": 7, "La": 3, "Mg": 4, "N": 16, "O": 47, "Si": 26}, "density_g_per_cm3": 3.275, "youngs_modulus_gpa": 132.378, "mean_coordination": 4.55, "mean_bond_length_angstrom": 1.878, "formation_energy_ev_per_atom": -2.544, "static_dielectric_constant": 9.948, "refractive_index": 1.757, "tauc_gap_ev": 5.333, "bulk_modulus_gpa": 100.211, "shear_modulus_gpa": 51.717, "electronic_dielectric_constant": 3.035, "hse06_gap_between_levels_at_gamma_ev": 4.709, "failures": [], "structure_from_the_learned_potential": {"cubic_cell_side_angstrom": 10.702, "positions_angstrom": {"Al": [[6.759, 6.369, 2.517], [7.636, 2.469, 8.158], [5.648, 0.32, 8.249], [2.005, 5.104, 1.793], [7.037, 1.143, 0.391], [0.881, 1.24, 5.149], [9.665, 5.148, 1.754]], "La": [[10.505, 7.93, 3.311], [10.169, 0.747, 8.826], [8.14, 7.688, 7.12]], "Mg": [[7.53, 3.269, 2.432], [3.076, 6.426, 10.026], [3.058, 1.172, 8.961], [3.234, 8.939, 5.166]], "N": [[0.476, 10.219, 0.602], [5.297, 2.027, 5.291], [2.399, 2.125, 5.525], [7.635, 7.744, 9.372], [6.366, 3.536, 7.495], [5.302, 8.202, 5.233], [1.88, 2.713, 8.355], [6.392, 10.263, 3.875], [3.184, 9.225, 0.768], [2.516, 7.915, 3.506], [9.477, 8.135, 0.924], [5.995, 6.327, 7.235], [9.004, 5.509, 0.125], [10.443, 2.532, 4.559], [9.255, 5.763, 5.658], [5.172, 0.795, 0.826]], "O": [[0.419, 5.967, 2.162], [8.329, 0.934, 4.691], [1.767, 10.491, 9.204], [8.387, 5.573, 3.022], [4.018, 0.006, 4.949], [0.249, 6.678, 7.516], [4.994, 8.02, 2.497], [0.373, 1.277, 2.387], [8.614, 0.153, 0.14], [3.698, 6.265, 5.535], [1.074, 4.396, 6.433], [1.578, 8.809, 6.794], [2.914, 5.151, 3.338], [4.55, 1.63, 7.817], [6.905, 2.934, 0.478], [6.241, 10.47, 6.705], [2.05, 4.658, 10.559], [0.142, 0.432, 6.595], [9.075, 10.039, 2.645], [0.494, 2.293, 10.542], [8.133, 5.233, 8.354], [3.784, 3.905, 6.789], [2.979, 6.603, 1.221], [6.927, 6.958, 0.844], [6.036, 9.224, 0.244], [4.316, 3.362, 0.816], [4.74, 7.299, 9.768], [6.47, 5.735, 4.643], [1.09, 6.452, 4.993], [7.335, 7.835, 3.355], [4.425, 10.286, 9.258], [9.499, 3.444, 2.151], [5.807, 4.874, 9.774], [7.005, 1.05, 9.079], [3.714, 1.862, 3.016], [1.157, 10.214, 4.61], [1.355, 3.516, 2.271], [1.604, 7.957, 9.509], [10.699, 4.487, 9.034], [7.937, 3.534, 4.567], [8.801, 2.205, 6.853], [7.515, 1.34, 2.208], [2.632, 1.348, 0.687], [8.759, 2.961, 9.399], [6.125, 4.8, 1.923], [9.847, 8.741, 5.531], [10.149, 9.051, 8.294]], "Si": [[1.785, 9.417, 10.42], [6.165, 7.75, 10.242], [5.024, 2.843, 6.808], [2.618, 6.358, 4.297], [9.141, 4.544, 9.457], [4.029, 1.864, 1.419], [0.18, 5.713, 6.15], [8.907, 2.346, 5.244], [1.211, 3.591, 9.633], [3.737, 1.66, 4.621], [6.456, 5.065, 8.215], [7.858, 0.236, 3.308], [5.988, 8.606, 3.768], [4.641, 10.03, 0.173], [3.387, 7.954, 2.037], [0.735, 8.119, 8.084], [1.03, 1.159, 0.931], [0.384, 9.651, 5.948], [5.677, 0.279, 5.276], [5.318, 6.595, 5.739], [0.093, 2.808, 2.917], [5.77, 4.067, 0.493], [8.072, 5.187, 4.655], [8.47, 7.142, 0.047], [2.24, 3.312, 6.789], [9.487, 9.794, 1.01]]}}, "structure_relaxed_by_dft": {"cubic_cell_side_angstrom": 10.689, "positions_angstrom": {"Al": [[6.705, 6.394, 2.509], [7.632, 2.479, 8.155], [5.649, 0.313, 8.243], [2.013, 5.085, 1.79], [7.035, 1.157, 0.386], [0.875, 1.225, 5.126], [9.656, 5.146, 1.753]], "La": [[10.474, 7.92, 3.32], [10.151, 0.753, 8.831], [8.104, 7.697, 7.087]], "Mg": [[7.509, 3.291, 2.418], [3.094, 6.394, 10.001], [3.06, 1.155, 8.938], [3.208, 8.935, 5.155]], "N": [[0.475, 10.212, 0.597], [5.293, 2.02, 5.284], [2.391, 2.115, 5.511], [7.641, 7.76, 9.359], [6.351, 3.537, 7.491], [5.313, 8.208, 5.243], [1.876, 2.697, 8.342], [6.388, 10.253, 3.861], [3.197, 9.197, 0.785], [2.53, 7.893, 3.489], [9.478, 8.125, 0.937], [5.984, 6.329, 7.226], [9.0, 5.507, 0.122], [10.425, 2.539, 4.557], [9.241, 5.756, 5.628], [5.172, 0.806, 0.817]], "O": [[0.429, 5.956, 2.17], [8.315, 0.934, 4.696], [1.777, 10.461, 9.184], [8.35, 5.56, 2.992], [4.017, 10.686, 4.933], [0.233, 6.665, 7.504], [5.039, 7.907, 2.514], [0.385, 1.269, 2.406], [8.604, 0.162, 0.144], [3.681, 6.279, 5.542], [1.068, 4.391, 6.425], [1.574, 8.785, 6.8], [2.905, 5.127, 3.347], [4.553, 1.62, 7.804], [6.887, 2.952, 0.475], [6.259, 10.464, 6.698], [2.05, 4.644, 10.547], [0.136, 0.439, 6.59], [9.065, 10.037, 2.644], [0.492, 2.298, 10.538], [8.116, 5.228, 8.349], [3.771, 3.899, 6.771], [3.019, 6.555, 1.213], [6.935, 6.954, 0.835], [6.041, 9.218, 0.275], [4.293, 3.367, 0.811], [4.74, 7.318, 9.745], [6.445, 5.743, 4.626], [1.087, 6.458, 4.991], [7.37, 7.83, 3.37], [4.426, 10.26, 9.248], [9.482, 3.441, 2.143], [5.771, 4.887, 9.759], [7.005, 1.054, 9.072], [3.711, 1.855, 3.008], [1.162, 10.175, 4.618], [1.358, 3.498, 2.25], [1.596, 7.932, 9.517], [10.688, 4.485, 9.014], [7.912, 3.532, 4.549], [8.789, 2.213, 6.85], [7.509, 1.362, 2.206], [2.631, 1.334, 0.682], [8.759, 2.952, 9.401], [6.084, 4.817, 1.923], [9.814, 8.739, 5.536], [10.135, 9.045, 8.285]], "Si": [[1.791, 9.403, 10.416], [6.174, 7.756, 10.227], [5.017, 2.843, 6.796], [2.611, 6.349, 4.294], [9.133, 4.542, 9.448], [4.022, 1.864, 1.413], [0.169, 5.705, 6.135], [8.893, 2.353, 5.238], [1.211, 3.581, 9.614], [3.734, 1.658, 4.614], [6.438, 5.066, 8.203], [7.849, 0.251, 3.302], [6.011, 8.593, 3.781], [4.643, 10.02, 0.181], [3.414, 7.911, 2.03], [0.727, 8.094, 8.091], [1.031, 1.163, 0.937], [0.376, 9.636, 5.966], [5.678, 0.279, 5.266], [5.304, 6.596, 5.736], [0.088, 2.809, 2.917], [5.742, 4.08, 0.491], [8.049, 5.19, 4.63], [8.476, 7.143, 0.039], [2.23, 3.297, 6.776], [9.48, 9.786, 1.01]]}}, "run_times": ["melt and quench on the learned potential PET-MAD-S 1.6 (with VASP's single points, to correct its pressure), 6 runs (100 to 103 atoms): 4,773 to 7,863 s each on 4 vCPUs (AMD EPYC).", "r²SCAN+rVV10 relaxation in VASP, 6 runs (100 to 103 atoms): 232 to 613 s each on 16 vCPUs (AMD EPYC, Intel Xeon).", "r²SCAN response to a field in VASP, 4 runs (100 to 103 atoms): 1,435 to 3,998 s each on 16 vCPUs (AMD EPYC).", "r²SCAN+rVV10 force constants in VASP, 4 runs (100 to 103 atoms): 608 to 722 s each on 16 vCPUs (AMD EPYC).", "r²SCAN+rVV10 elastic constants in VASP, 6 runs (100 to 103 atoms): 733 to 987 s each on 16 vCPUs (AMD EPYC, Intel Xeon).", "HSE06 levels in VASP, 4 runs (100 to 103 atoms): 152 to 198 s each on 16 vCPUs (AMD EPYC).", "r²SCAN optical spectrum in VASP, 4 runs (100 to 103 atoms): 351 to 801 s each on 16 vCPUs (AMD EPYC, Intel Xeon)."]}